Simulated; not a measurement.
{"title": "SiH₃(g) + Cl* → SiH₃Cl(g), at a surface Sn atom next to Ge on Cl-covered Ge(001)-2×1", "sort": "abstraction by a radical", "process": "epitaxy on Ge from the vapour, or its doping, pretreatment or contamination", "equation": "SiH₃(g) + Cl* → SiH₃Cl(g)", "surface": "Cl-covered Ge(001)-2×1: rows of dimers, eight to a cell. Each dangling bond bears Cl. The site is the two atoms of one dimer (Sn and Ge), which each bear Cl. The step takes place at the first of those two atoms. In the equation, * marks a group on the surface.", "molecules": ["the silyl radical"], "series": [{"series": "abstraction by a radical, as the reaction changes (crystal: Ge; face: (001)-2×1; cover of the other sites: Cl; at a surface Sn atom next to Ge)", "what_changes": "the reaction", "here": "SiH₃(g) + Cl* → SiH₃Cl(g)"}, {"series": "abstraction by a radical, as the site's atoms change (reaction: SiH₃(g) + Cl* → SiH₃Cl(g); crystal: Ge; face: (001)-2×1; cover of the other sites: Cl)", "what_changes": "the site's atoms", "here": "at a surface Sn atom next to Ge"}], "method": {"slab": "The slab has 7 atomic layers, and was built at the bulk's r²SCAN+rVV10 lattice constants. Its lowest two layers are held, as is the underside's ending of H. The top's reconstruction and cover were chosen, and weren't tested against others. For this record DFT relaxed all but the 64 held atoms of the slab's 160 (SnGe₁₁₁H₃₂Cl₁₆), in a periodic cell of 16.00 by 16.00 Å at 90° (2.56 nm²) that is 30 Å high.", "dft": "Plane-wave PAW DFT in our DFT code, with a cutoff of 510 eV (around which the plane waves fade out), the single k-point (0.25, 0.25), Gaussian smearing of 0.02 eV and a dipole correction. Each gas is one molecule in a box, at the same cutoff. Structures were converged on r²SCAN+rVV10's own forces, to 0.03 eV/Å unless a doubt says otherwise, by our optimiser, in which a learned potential only chooses the next point. Each energy is then a single point with a search for lower electronic states, magnetic ones included. The values in HSE06-D3(BJ), rev-vdW-DF2 and RPBE are such single points on r²SCAN+rVV10's structures, and not those methods' own minima or saddles. RPBE has no dispersion term, so can put a state that dispersion binds, as it does a large adsorbed molecule, far too high.", "search": "Paths were searched with the potential PET-MAD (PET-MAD-S 1.6, learned from r²SCAN without spin), with D3(BJ) added. From 1 choice of reacting atoms it relaxed 80 poses with the bonds half made, tried to climb from 16 of them to saddles, and drove the bonds from 10 other starts, and found 10 paths, repeats included. One of the lowest paths was then tried in DFT. A lower path, or another reaction altogether, may exist. Any barrier between the gas and the path's start wasn't searched for in DFT.", "clusters": "A value “on a cluster” is the slab's in HSE06-D3(BJ), plus the named method's less HSE06-D3(BJ)'s on H12ClGe3SiSn, which is cut from each structure around the reacting atoms, with H on its 9 cut bonds. A gas is its own cluster. Those runs are our DFT code's, all-electron and scalar-relativistic, with the functionals in x2c-TZVPPall with added diffuse functions, and with no counterpoise correction. CCSD(T) is on restricted Hartree–Fock orbitals, with a frozen core and frozen natural orbitals, in x2c-TZVPPall, and MP2 adds the step to x2c-QZVPPall with diffuse functions, without extrapolating. Whatever the cluster leaves out, such as most of a molecule's binding by dispersion, stays the hybrid's. As a test of the cut, the change from r²SCAN+rVV10 to HSE06-D3(BJ) in the reaction energy differs by 0.01 eV between cluster and slab, or 1% of that value.", "zero_point_terms": "They are harmonic, from the vibrations of 9 atoms at and around the reacting bonds, with all the others held. Each is for r²SCAN+rVV10's own states, and needn't suit a method whose value is between others."}, "known_errors": ["This sort of step missed our check against measurements. Against 3 measured activation energies for an H atom to take hydrogen from silicon or diamond, with zero-point terms added and the lowest of our mechanisms for each, r²SCAN+rVV10 was off by 0.15 eV on average (131% of their mean size), and too low in each. Most of that error is diamond's, as silicon has almost no barrier.", "In 94 random steps of this kind, a second search with two to four times the tries found a path more than 0.1 eV lower, or one with no barrier, in 6, where barriers averaged 1.0 eV. Six slower ones hadn't ended, and neither search can find a mechanism that wasn't among its routes.", "On our structures, mostly of non-metals, VASP's single points repeated 133 of r²SCAN+rVV10's barriers to 0.008 eV on average (1% of their mean size), and 159 reaction energies to 0.012 eV (1%). A finer k-mesh moved such values by under 0.01 eV on average (under 1%), and by 0.17 eV at most.", "Energies are electronic ones, extrapolated to no smearing, with no zero-point, thermal or entropy terms and no spin–orbit coupling. They hold for this slab and coverage, and the slab's size wasn't varied for this case."], "reacting_bonds": {"site_and_mechanism": "the radical bonds to the Cl atom", "bonds_to_form": ["Si161–Cl159"], "bonds_to_break": ["Sn11–Cl159"]}, "outcome": "No barrier was found along this path. DFT followed it downhill to the reacted state. It starts 0.07 eV below the reactants apart, with the gas's nearest atom 3.9 Å from one of the surface's. The path's largest rise is from the path's end to the products apart.", "values": [{"quantity": "barrier from the path's start to its end", "definition": "No saddle was found, in r²SCAN+rVV10. The other methods didn't test that.", "eV": {"r²SCAN+rVV10": 0.0}}, {"quantity": "largest rise", "definition": "Each method's own largest rise from one state to a later one, between the reactants and the products, among the states that it calculated. In r²SCAN+rVV10 it's from the path's end to the products apart.", "eV": {"r²SCAN+rVV10": 0.29, "CCSD(T) on a cluster": 0.32, "HSE06-D3(BJ)": 0.37, "rev-vdW-DF2": 0.3, "RPBE": 0.0, "ωB97M-V on a cluster": 0.33}, "agreement": "The slab's 3 methods with dispersion span 0.08 eV, or 28% of r²SCAN+rVV10's value.", "zero_point_term_to_add_eV": {"r²SCAN+rVV10": -0.02}}, {"quantity": "reaction energy", "definition": "The energy of the products apart less that of the reactants apart. It's negative where the step releases energy. The surface after was relaxed from this path's end, and may not be in its lowest form.", "eV": {"r²SCAN+rVV10": -1.24, "CCSD(T) on a cluster": -1.29, "HSE06-D3(BJ)": -1.24, "rev-vdW-DF2": -1.35, "RPBE": -1.45, "ωB97M-V on a cluster": -1.36}, "agreement": "The slab's 3 methods with dispersion agree on the sign, and span 0.11 eV, or 9% of r²SCAN+rVV10's value. RPBE, without dispersion, has the same sign as r²SCAN+rVV10.", "zero_point_term_to_add_eV": {"r²SCAN+rVV10": 0.1}}, {"quantity": "reaction energy before anything leaves", "definition": "The energy of the path's end less that of the reactants apart.", "eV": {"r²SCAN+rVV10": -1.53, "CCSD(T) on a cluster": -1.61, "HSE06-D3(BJ)": -1.61, "rev-vdW-DF2": -1.65, "RPBE": -1.38, "ωB97M-V on a cluster": -1.7}, "agreement": "The slab's 3 methods with dispersion agree on the sign, and span 0.12 eV, or 8% of r²SCAN+rVV10's value. RPBE, without dispersion, has the same sign as r²SCAN+rVV10.", "zero_point_term_to_add_eV": {"r²SCAN+rVV10": 0.12}}, {"quantity": "desorption energy of what leaves", "definition": "The energy of the products apart less that of the path's end. It includes the surface's relaxation afterwards, and no barrier to it was searched for.", "eV": {"r²SCAN+rVV10": 0.29, "CCSD(T) on a cluster": 0.32, "HSE06-D3(BJ)": 0.37, "rev-vdW-DF2": 0.3, "RPBE": -0.07, "ωB97M-V on a cluster": 0.33}, "agreement": "The slab's 3 methods with dispersion agree on the sign, and span 0.08 eV, or 28% of r²SCAN+rVV10's value. RPBE, without dispersion, has the opposite sign to r²SCAN+rVV10.", "zero_point_term_to_add_eV": {"r²SCAN+rVV10": -0.02}}], "states": {"about": "All of these are r²SCAN+rVV10's, unless a key names another method. An atom's number is its place in the cell, and a bonded neighbour is any atom within about 1.3 times the sum of the covalent radii, which at a saddle can be a mere contact. Energies count from the surface before the step, with any arriving gas far away. Stiff vibrations are the harmonic ones above 1300 cm⁻¹, of the atoms around the reacting bonds alone. Bader's charges are left out where their basins were doubtful, and on a slab with covalent bonds between like atoms, where their signs can mislead. Löwdin's are on another scale, and are too positive by the electrons that their orbitals miss, as their mean shows. Atoms' moments are Hirshfeld's. A slab's gap and edges are those of the whole thin slab at its k-points, surface states and underside included, so they aren't the material's own. Those points omit Γ, so they can overstate even the slab's gap, and serve only to compare states. Where a molecule has no bound empty level, its LUMO is a state of its box. The dipole is the whole cell's, and is positive where its positive end is on top.", "in_order": [{"state": "the surface before the step", "is": "a minimum", "lengths_Å": {"Sn11–Cl159": 2.33}, "bonded_neighbours_Å": {"Sn11": "Cl159 2.33, Ge23 2.62, Ge27 2.62, Ge12 2.69", "Cl159": "Sn11 2.33"}, "loewdin_charges_e": {"Sn11": 0.58, "Cl159": -0.26, "mean of all atoms": 0.03}, "gap_eV": {"r²SCAN+rVV10": 1.75, "HSE06-D3(BJ)": 2.15}, "band_edges_from_the_vacuum_eV": {"r²SCAN+rVV10": {"highest_filled": -6.61, "lowest_empty": -4.86}, "HSE06-D3(BJ)": {"highest_filled": -6.87, "lowest_empty": -4.72}}, "dipole_e_Å": -2.07}, {"state": "the arriving gas", "is": "a molecule of SiH₃", "stiff_vibrations_per_cm": [2203, 2240, 2241], "bonded_neighbours_Å": {"Si161": "H164 1.48, H162 1.48, H163 1.48"}, "loewdin_charges_e": {"Si161": 0.39, "mean of all atoms": 0.05}, "moments_muB": {"molecule": 1.0, "Si161": 0.86}, "homo_lumo_gap_eV": {"r²SCAN+rVV10": 2.72, "HSE06-D3(BJ)": 3.07}}, {"state": "the path's start", "is": "no minimum, but the point from which DFT's free relaxation began, as the potential's search placed it", "energy_eV": -0.07, "lengths_Å": {"Si161–Cl159": 3.89, "Sn11–Cl159": 2.33}}, {"state": "the path's end", "is": "a minimum", "energy_eV": -1.53, "lengths_Å": {"Si161–Cl159": 2.08, "Sn11–Cl159": 3.39}, "stiff_vibrations_per_cm": [2252, 2268, 2272], "bonded_neighbours_Å": {"Sn11": "Ge23 2.65, Ge27 2.65, Ge12 2.73", "Cl159": "Si161 2.08", "Si161": "H162 1.48, H163 1.48, H164 1.48, Cl159 2.08"}, "loewdin_charges_e": {"Sn11": 0.31, "Cl159": -0.23, "Si161": 0.78, "mean of all atoms": 0.03}, "moments_muB": {"cell": 1.0, "Sn11": 0.44}, "gap_eV": {"r²SCAN+rVV10": 0.69, "HSE06-D3(BJ)": 0.98}, "dipole_e_Å": -1.67}, {"state": "the surface after the step", "is": "a minimum", "bonded_neighbours_Å": {"Sn11": "Ge23 2.65, Ge27 2.65, Ge12 2.73"}, "loewdin_charges_e": {"Sn11": 0.31, "mean of all atoms": 0.03}, "moments_muB": {"cell": 1.0, "Sn11": 0.51}, "gap_eV": {"r²SCAN+rVV10": 0.68, "HSE06-D3(BJ)": 1.01}, "band_edges_from_the_vacuum_eV": {"r²SCAN+rVV10": {"highest_filled": -6.48, "lowest_empty": -5.79}, "HSE06-D3(BJ)": {"highest_filled": -6.71, "lowest_empty": -5.7}}, "dipole_e_Å": -1.93}, {"state": "the leaving gas", "is": "a molecule of SiH₃Cl", "lengths_Å": {"Si161–Cl159": 2.05}, "stiff_vibrations_per_cm": [2246, 2256, 2258], "bonded_neighbours_Å": {"Cl159": "Si161 2.05", "Si161": "H164 1.48, H162 1.48, H163 1.48, Cl159 2.05"}, "loewdin_charges_e": {"Cl159": -0.26, "Si161": 0.8, "mean of all atoms": 0.06}, "homo_lumo_gap_eV": {"r²SCAN+rVV10": 7.31, "HSE06-D3(BJ)": 7.88}}]}, "structures": {"about": "Positions in Å of the reacting groups and the atoms that hold them, with the vacuum along +z. The slab is periodic in its plane, so two bonded atoms may be printed a cell apart. The minima and saddles are r²SCAN+rVV10's.", "the path's start": "Sn11 8.73 8.00 15.56; Ge12 11.41 8.00 15.39; Ge23 8.06 5.94 14.08; Ge27 8.06 10.07 14.08; Cl159 7.99 7.98 17.77; Si161 7.37 8.08 21.61; H162 5.97 8.42 21.26; H163 8.25 9.27 21.54; H164 7.44 7.45 22.95", "the path's end": "Sn11 8.64 8.01 15.74; Ge12 11.36 8.00 15.42; Ge23 8.07 6.00 14.10; Ge27 8.07 10.00 14.09; Cl159 7.51 7.35 18.86; Si161 7.03 9.14 19.80; H162 6.09 9.87 18.94; H163 8.28 9.89 20.00; H164 6.41 8.78 21.10"}, "run_times": ["relaxations with the learned potential PET-MAD and D3(BJ) (160 atoms): 30 s on 8 vCPUs (AMD EPYC).", "search for the step's paths with the learned potential PET-MAD and D3(BJ) (164 atoms): 2,100 s on 16 vCPUs (AMD EPYC).", "r²SCAN+rVV10 relaxation in our DFT code, with the learned potential PET-MAD choosing the steps (160 atoms): 346 s on 16 vCPUs (Intel Xeon).", "r²SCAN+rVV10 single point in our DFT code, with a search for lower electronic states (160 atoms): 408 s on 16 vCPUs (AMD EPYC).", "r²SCAN+rVV10 relaxation of a molecule in our DFT code, with the learned potential PET-MAD choosing the steps, 2 runs (4 to 5 atoms): 29 to 36 s each on 8 vCPUs (AMD EPYC, Intel Xeon).", "r²SCAN+rVV10 single point of a molecule in our DFT code, with a search for lower electronic states, 2 runs (4 to 5 atoms): 18 to 30 s each on 8 vCPUs (AMD EPYC, Intel Xeon).", "r²SCAN+rVV10 search for saddles and their ends in our DFT code, with the learned potential PET-MAD choosing the steps (164 atoms): 1,754 s on 32 vCPUs (AMD EPYC).", "r²SCAN+rVV10 single point in our DFT code, with a search for lower electronic states, 3 runs (159 to 164 atoms): 415 to 691 s each on 32 vCPUs (AMD EPYC, AMD EPYC 9755, Intel Xeon).", "r²SCAN+rVV10 relaxation in our DFT code, with the learned potential PET-MAD choosing the steps (159 atoms): 455 s on 32 vCPUs (AMD EPYC).", "rev-vdW-DF2 single point of a molecule in our DFT code, with a search for lower electronic states, 2 runs (4 to 5 atoms): 13 to 22 s each on 8 vCPUs (AMD EPYC, AMD EPYC 9755).", "RPBE single point of a molecule in our DFT code, with a search for lower electronic states, 2 runs (4 to 5 atoms): 8 to 11 s each on 8 vCPUs (AMD EPYC, AMD EPYC 9755).", "HSE06-D3(BJ) single point of a molecule in our DFT code, with a search for lower electronic states, 2 runs (4 to 5 atoms): 10 to 24 s each on 8 vCPUs (AMD EPYC, AMD EPYC 9755).", "rev-vdW-DF2 single point in our DFT code, with a search for lower electronic states (160 atoms): 284 s on 16 vCPUs (AMD EPYC).", "RPBE single point in our DFT code, with a search for lower electronic states (160 atoms): 331 s on 16 vCPUs (Intel Xeon).", "HSE06-D3(BJ) single point in our DFT code, with a search for lower electronic states (160 atoms): 49 s on one H100.", "rev-vdW-DF2 single points on 2 structures in our DFT code, with a search for lower electronic states (164 atoms): 1,800 s on 32 vCPUs (Intel Xeon).", "RPBE single points on 2 structures in our DFT code, with a search for lower electronic states (164 atoms): 895 s on 32 vCPUs (Intel Xeon).", "HSE06-D3(BJ) single points on 2 structures in our DFT code, with a search for lower electronic states (164 atoms): 89 s on one H100.", "r²SCAN+rVV10 force constants by finite differences in our DFT code, 2 runs (159 to 164 atoms): 1,341 to 3,010 s each on 32 vCPUs (AMD EPYC).", "r²SCAN+rVV10 force constants by finite differences in our DFT code, 2 runs (4 to 5 atoms): 109 to 134 s each on 8 vCPUs (AMD EPYC, AMD EPYC 9755).", "r²SCAN+rVV10 force constants by finite differences in our DFT code (160 atoms): 1,408 s on 16 vCPUs (Intel Xeon).", "single points of a molecule or a capped cluster in HSE06-D3(BJ), ωB97M-V, r²SCAN+rVV10, in a triple-zeta basis, in our DFT code, 5 runs (4 to 18 atoms): 4 to 41 s each on 8 vCPUs (AMD EPYC, AMD EPYC 9755, Intel Xeon).", "CCSD(T) of a molecule or a capped cluster in a triple-zeta basis, with MP2 in a quadruple-zeta one, in our DFT code, 3 runs (13 to 18 atoms): 133 to 1,408 s each on 16 vCPUs (AMD EPYC 9755, Intel Xeon).", "CCSD(T) of a molecule or a capped cluster in a triple-zeta basis, with MP2 in a quadruple-zeta one, in our DFT code, 2 runs (4 to 5 atoms): 4 to 6 s each on 8 vCPUs (AMD EPYC)."]}